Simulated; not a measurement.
{"material": "AlN with La on 25% of the cation sites, with the dopants in quasi-random arrangement 3, stress-free", "series": ["AlN with 12 La on cation sites, in a cell of 48 formula units, stress-free: the dopants' arrangement changes", "AlN with 12 X on cation sites, in a cell of 48 formula units, with the dopants in quasi-random arrangement 3, stress-free: the element X changes", "AlN with n La on cation sites, in a cell of 48 formula units, with the dopants in quasi-random arrangement 3, stress-free: the number n changes"], "method": "Plane-wave PAW DFT in our DFT code, with static nuclei, in a neutral periodic cell of 48 formula units, Al36La12N48. Structures were searched with the learned potential PET-MAD, which also proposed the steps, and relaxed on r²SCAN+rVV10's forces at the k-point (¼, ¼, ¼). Values in r²SCAN, PBEsol and LDA are each relaxed again in that functional, on its own lattice, and HSE06's are single points on the r²SCAN+rVV10 structures. Energies, gaps and charges are taken on four k-points that include Γ, after a search for lower electronic states, which also tries spin in the main method, and in the others if the gap is narrow. A gap is between the last filled and the first empty level there, a defect's included. The smooth cutoff is centred at 570 eV, or 510 eV in HSE06. The cell's size and c/a are free, and it keeps its hexagonal shape. The cations are in one fixed quasi-random arrangement. Coordinations are Hoppe's effective ones, with their weighted bond lengths. The dopants' and vacancies' sites aren't searched again in the reversed state, so it can differ in energy. Uniform reversal is a climbing elastic band on which the columns of atoms along c are held in step. The atoms are otherwise free. A barrier is its top over the starting state. That top wasn't tested for a second unstable direction, so a lower way may lie beside it. The polarisation is half the charge that a reversal moves along c, by Berry phases. Those phases, and the images' and the reversed state's energies, are at (¼, ¼, ¼). The steepest slope is the field along c at which the band's own path would run downhill throughout. Nothing is relaxed in a field, so it only estimates the intrinsic coercive field. Real films switch by nuclei and moving walls, at lower fields. The free path holds no atoms, and its barrier depends on the cell's size. It was searched with PET-MAD, on which its way between the saddles rests. The other methods have only the saddle that is highest in the main one.", "known_errors": ["The checks against measurements give mean differences, for r²SCAN+rVV10 unless another method is named. Our marks were set beforehand. A value's is in brackets, and changes between compositions or stresses have to be within 50% of their size, with 80% going the right way.", "The polarisation, against the remanent one of AlScN, AlBN, AlYN, AlGdN, GaScN and ZnMgO films: 7% off on 15 values (mark 10%); the changes are 37% off; 6 of 6 go the right way. This met our marks.", "The steepest slope of a uniform reversal's energy against its polarisation, in stress-free cells, against alloy films' coercive fields: 4.0 times as large on 9 values (mark 50%). This missed our marks. In clamped AlScN it's 6 times. Films switch by nuclei and moving walls.", "That slope's relative changes, against those of coercive fields: the changes are 39% off; 12 of 14 go the right way. This met our marks.", "Barriers have no measured values. Other dopants weren't checked, nor the effects of vacancies.", "VASP's r²SCAN+rVV10 differs by 1% on 6 barriers (of 228 meV per formula unit on average).", "In undoped crystals, on 24 barriers (of 409 meV per formula unit on average), the differences from the RPA are 3% for r²SCAN+rVV10, 4% for r²SCAN, 8% for PBEsol, 4% for LDA and 2% for HSE06.", "The free path is searched twice, the second time harder, and the lower sound one is kept. ", "Our DFT code warns that the Berry phases' mesh is coarse, but 2×2×4 k-points changed 7 polarisations by 0.2% at most.", "Another quasi-random arrangement of the dopants changed 12 uniform barriers by 4% on average, and 19 meV per formula unit at most."], "doubts": ["Some of these results are doubtful; see the notes after them."], "starting_state": {"r²SCAN+rVV10": {"a_A": 3.329, "c_A": 5.258, "c_over_a": 1.579, "mean_u": 0.3859, "least_and_most_buckling_of_a_column_A": [0.18, 0.82], "volume_per_cation_site_A3": 25.24, "by_element": {"Al": {"coordination": 3.9, "bond_A": 1.927, "bader_charge_e": 2.47}, "La": {"coordination": 4.1, "bond_A": 2.349, "bader_charge_e": 1.79}, "N": {"coordination": 3.3, "bond_A": 1.948, "bader_charge_e": -2.3}}}, "gap_eV": {"r²SCAN+rVV10": 2.25, "HSE06": 3.03}}, "uniform_reversal": {"by the layered hexagonal structure": {"motion": "Each buckled layer flattens, and buckles the other way.", "barrier_meV_per_formula_unit": {"r²SCAN+rVV10": 259.3, "r²SCAN": 247.2, "PBEsol": 211.3, "LDA": 213.7, "HSE06": 252.7}, "polarisation_uC_per_cm2": {"r²SCAN+rVV10": 111.4, "r²SCAN": 111.0, "PBEsol": 110.4, "LDA": 112.2}, "steepest_slope_as_a_field_there_and_back_MV_per_cm": {"r²SCAN+rVV10": [29.5, 29.5], "r²SCAN": [32.1, 40.1], "PBEsol": [29.6, 29.9], "LDA": [30.7, 30.7]}, "reversed_state's_energy_meV_per_formula_unit": {"r²SCAN+rVV10": 15.3, "r²SCAN": 15.5, "PBEsol": 13.3, "LDA": 12.8}, "r²SCAN+rVV10": {"anions'_mean_travel_against_the_cations_A": 1.186, "effective_charge_of_an_anion_over_that_travel_e": -2.96, "images": {"charge_switched_uC_per_cm2": [0.0, 3.3, 9.6, 22.6, 44.9, 75.6, 110.9, 148.3, 180.4, 203.1, 215.9, 220.7, 222.8], "energy_meV_per_formula_unit": [0.0, 9.2, 36.1, 95.6, 175.1, 238.2, 259.2, 235.6, 170.5, 97.6, 49.8, 24.4, 15.3], "largest_force_left_eV_per_A": 0.08}}, "top": {"r²SCAN+rVV10": {"a_A": 3.51, "c_A": 4.69, "c_over_a": 1.336, "mean_u": 0.4987, "least_and_most_buckling_of_a_column_A": [-0.03, 0.06], "volume_per_cation_site_A3": 25.02, "by_element": {"Al": {"coordination": 3.9, "bond_A": 1.943, "bader_charge_e": 2.48}, "La": {"coordination": 4.2, "bond_A": 2.35, "bader_charge_e": 1.79}, "N": {"coordination": 3.3, "bond_A": 1.964, "bader_charge_e": -2.31}}}, "gap_eV": {"r²SCAN+rVV10": 1.91, "HSE06": 2.56}}}}, "lowest_free_path_found": {"search": "PET-MAD relaxed 10 paths, towards 1 reversed state. The one that was kept, by its r²SCAN+rVV10 top, began as the route by the layered hexagonal structure, taken by single columns. It has 3 high summits in PET-MAD, of which r²SCAN+rVV10 refined 1.", "barrier_meV_per_formula_unit": {"r²SCAN+rVV10": 16.4, "r²SCAN": 16.7, "PBEsol": 14.6, "LDA": 14.2, "HSE06": 18.4}, "PET-MAD": {"deepest_well_on_the_way_under_both_polar_states_meV_per_formula_unit": 72}, "r²SCAN+rVV10": {"barrier_eV_per_cell": 0.79, "barrier_over_the_lowest_uniform_one": 0.06, "columns_at_the_top": {"under a fifth of the way": 0, "on their way": 1, "over four fifths of the way": 23}}, "top": {"r²SCAN+rVV10": {"a_A": 3.336, "c_A": 5.234, "c_over_a": 1.569, "mean_u": 0.6102, "least_and_most_buckling_of_a_column_A": [-0.79, -0.12], "volume_per_cation_site_A3": 25.22, "by_element": {"Al": {"coordination": 3.9, "bond_A": 1.925, "bader_charge_e": 2.48}, "La": {"coordination": 4.0, "bond_A": 2.343, "bader_charge_e": 1.78}, "N": {"coordination": 3.2, "bond_A": 1.944, "bader_charge_e": -2.3}}}, "gap_eV": {"r²SCAN+rVV10": 2.12, "HSE06": 2.86}}}, "changes": {"from": "AlN with La on 25% of the cation sites, stress-free", "the barrier to uniform reversal by the layered hexagonal structure, in meV per formula unit": {"r²SCAN+rVV10": -60.0, "r²SCAN": -72.5, "PBEsol": -55.7, "LDA": -59.1, "HSE06": -63.1, "methods_agree_on_the_sign": "yes"}, "the barrier on the lowest free path found, in meV per formula unit": {"r²SCAN+rVV10": -35.2, "r²SCAN": -32.0, "PBEsol": -32.7, "LDA": -36.0, "HSE06": -28.2, "methods_agree_on_the_sign": "yes"}, "the polarisation that reverses by the layered hexagonal structure, in μC/cm²": {"r²SCAN+rVV10": -4.3, "r²SCAN": -4.2, "PBEsol": -4.3, "LDA": -4.5, "methods_agree_on_the_sign": "yes"}}, "r²SCAN+rVV10_structure_at_the_top_by_the_layered_hexagonal_structure": {"cell_A": [[10.531, 0.0, 0.0], [0.0, 12.16, 0.0], [0.0, 0.0, 9.38]], "fractional_positions": {"Al": "0.0136 0.0083 0.9330; 0.1605 0.2419 0.9442; 0.0053 0.1599 0.2192; 0.1674 0.3808 0.2199; 0.0009 0.0079 0.5087; 0.1653 0.2477 0.4948; 0.0041 0.1661 0.7190; 0.1572 0.3957 0.7211; 0.0044 0.4815 0.9313; 0.0059 0.4841 0.5088; 0.1543 0.7377 0.5039; 0.9875 0.6520 0.7217; 0.1700 0.9281 0.7186; 0.3418 0.0232 0.9480; 0.4952 0.2575 0.9340; 0.3418 0.1823 0.1993; 0.4785 0.4173 0.2245; 0.4953 0.2618 0.5062; 0.3316 0.1747 0.7332; 0.4901 0.4139 0.7181; 0.3118 0.4712 0.9382; 0.5230 0.9313 0.2247; 0.3156 0.4760 0.5087; 0.2792 0.6268 0.7228; 0.5222 0.9394 0.7166; 0.8458 0.2510 0.9339; 0.6856 0.0182 0.5001; 0.8439 0.2486 0.5048; 0.6709 0.1805 0.7158; 0.8345 0.4111 0.7145; 0.8361 0.7489 0.9483; 0.6565 0.6851 0.2096; 0.8383 0.9188 0.2230; 0.6513 0.4966 0.4960; 0.6764 0.6761 0.7327; 0.8498 0.9221 0.7218", "La": "0.1395 0.7566 0.9650; 0.9975 0.6461 0.2300; 0.1772 0.9390 0.2303; 0.3390 0.0162 0.4737; 0.4750 0.7631 0.9519; 0.3442 0.6379 0.2262; 0.4853 0.7502 0.4900; 0.6934 0.0127 0.9683; 0.6611 0.1727 0.2278; 0.8297 0.4147 0.2267; 0.6643 0.4925 0.9652; 0.8325 0.7593 0.4732", "N": "0.9790 0.0087 0.2190; 0.1689 0.2246 0.2127; 0.0088 0.1663 0.4927; 0.1563 0.3998 0.4947; 0.0091 0.0083 0.7224; 0.1640 0.2398 0.7260; 0.9973 0.1637 0.9464; 0.1559 0.3972 0.9464; 0.0289 0.4666 0.2217; 0.1734 0.7523 0.2548; 0.0106 0.6394 0.4995; 0.1406 0.9028 0.5054; 0.0027 0.4864 0.7178; 0.1509 0.7440 0.7156; 0.9682 0.6356 0.9399; 0.1798 0.9498 0.9454; 0.3874 0.0315 0.1938; 0.4811 0.2702 0.2186; 0.3336 0.2012 0.4837; 0.4913 0.4179 0.5049; 0.3338 0.0147 0.7243; 0.4978 0.2499 0.7191; 0.3332 0.1802 0.9466; 0.4689 0.4067 0.9439; 0.3140 0.4582 0.2235; 0.5185 0.7805 0.2161; 0.2973 0.6341 0.5184; 0.5330 0.9441 0.5029; 0.3149 0.4717 0.7177; 0.5423 0.7804 0.7194; 0.3030 0.6243 0.9361; 0.4945 0.9506 0.9351; 0.6838 0.9837 0.2485; 0.8633 0.2400 0.2229; 0.6690 0.1834 0.4997; 0.8339 0.4112 0.4979; 0.6879 0.0186 0.7175; 0.8434 0.2477 0.7125; 0.6698 0.2099 0.9421; 0.8592 0.3996 0.9397; 0.6045 0.5295 0.2418; 0.8137 0.7639 0.1969; 0.6647 0.6464 0.4913; 0.8423 0.9484 0.5039; 0.6644 0.4941 0.7146; 0.8397 0.7512 0.7304; 0.6765 0.6838 0.9494; 0.8825 0.9019 0.9416"}}, "notes_on_the_results": {"doubts": ["In PET-MAD the free path passes through a structure 72 meV per formula unit below both polar states. The barrier that is given counts from the start, and the climb out of that structure is larger."]}, "run_times": ["one route's r²SCAN+rVV10 relaxations and elastic bands in our DFT code, with starts and steps from PET-MAD (96 atoms): 1,668 s on 8 vCPUs (Intel Xeon).", "a search for paths with PET-MAD, and its r²SCAN+rVV10 saddles in our DFT code, 2 runs (96 atoms): 2,306 to 5,275 s each on 16 vCPUs (AMD EPYC, Intel Xeon).", "r²SCAN+rVV10 single points in our DFT code, with a search for lower electronic states and Bader charges (96 atoms): 1,334 s on 8 vCPUs (Intel Xeon).", "the phases, bands and saddle relaxed again in r²SCAN, in our DFT code, with steps from PET-MAD (96 atoms): 4,040 s on 8 vCPUs (Intel Xeon).", "r²SCAN single points in our DFT code, with a search for lower electronic states (96 atoms): 111 s on 8 vCPUs (AMD EPYC).", "the phases, bands and saddle relaxed again in PBEsol, in our DFT code, with steps from PET-MAD (96 atoms): 2,249 s on 8 vCPUs (Intel Xeon).", "PBEsol single points in our DFT code, with a search for lower electronic states (96 atoms): 52 s on 8 vCPUs (AMD EPYC).", "the phases, bands and saddle relaxed again in LDA, in our DFT code, with steps from PET-MAD (96 atoms): 1,414 s on 8 vCPUs (Intel Xeon).", "LDA single points in our DFT code, with a search for lower electronic states (96 atoms): 93 s on 8 vCPUs (Intel Xeon).", "HSE06 single points in our DFT code, with a search for lower electronic states (96 atoms): 32 s on one H100.", "r²SCAN+rVV10 single points in our DFT code, with a search for lower electronic states and Berry phases (96 atoms): 512 s on 8 vCPUs (Intel Xeon).", "r²SCAN single points in our DFT code, with a search for lower electronic states and Berry phases (96 atoms): 383 s on 8 vCPUs (Intel Xeon).", "PBEsol single points in our DFT code, with a search for lower electronic states and Berry phases (96 atoms): 281 s on 8 vCPUs (AMD EPYC).", "LDA single points in our DFT code, with a search for lower electronic states and Berry phases (96 atoms): 312 s on 8 vCPUs (Intel Xeon)."]}